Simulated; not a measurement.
{"formula": "Ni2PtCu5", "space_group": "I4/mmm", "property": "magnetic ground state among collinear orders", "method": {"name": "r²SCAN", "program": "dft", "known_error": "On metals of V to Ni other than oxides and halides in our tests, it told rightly whether a magnet has a net moment or is an antiferromagnet in 82 of 96, made strong magnets' net moments 14% too large on average, and gave moments to 13 of 22 that have no magnetic order. Its competing phases and elements may have used any of our builds. Put on one zero, their energies agreed within 0.13 meV per atom in nine of ten, but about one magnetic run in fifty ended in another state."}, "notes": ["The moments are spins alone, and a site's is that within a sphere whose radius is about 0.4 of its atom's shortest bond.", "The values with spin–orbit coupling rest on a further run, with no atom moved and the spins started along c. All the others leave it out.", "Moments that are too large can reverse the polarisation's sign, as they do in iron.", "In our tests r²SCAN made most magnetic metals' net moments too large, a few by over half. A weak moment can be several times too large, and even a large one may not be real."], "caution": "Some of these results are doubtful; see the notes after them.", "values": {"magnetic_order": "ferromagnetic", "kind_of_order_is_decided_in_this_method": false, "net_moment_μB_per_formula_unit": 0.49, "magnetisation_T": 0.061, "site_moments_μB": {"Ni": 0.28}, "spin_polarisation_at_fermi_level_percent": -37, "with_spin_orbit": {"sizes_of_spin_moments_μB": {"Ni": 0.26}, "net_spin_moment_μB_per_formula_unit": 0.46}, "without_it_on_the_same_k_points": {"sizes_of_spin_moments_μB": {"Ni": 0.27}, "net_spin_moment_μB_per_formula_unit": 0.46}, "list_of_orders": [{"order": "spins opposed in all of the Ni–Ni pairs at 7.12 Å", "energy_meV_per_magnetic_atom": -0.4}, {"order": "parallel spins", "energy_meV_per_magnetic_atom": 0}, {"order": "no moments", "energy_meV_per_magnetic_atom": 2.2}]}, "structure": {"cell": {"a": 3.63, "c": 14.216}, "sites": [["Ni", "4e", 0, 0, 0.2495], ["Pt", "2a", 0, 0, 0], ["Cu", "2b", 0, 0, 0.5], ["Cu", "8g", 0, 0.5, 0.1315]], "relaxed_in": "r²SCAN", "starting_structure": "a calculated one from the Alexandria database"}, "ground_state": {"method": "r²SCAN", "program": "dft", "energy_above_hull_meV_per_atom": 56}, "notes_on_the_results": {"notes": ["By their coarse meshes of k-points, the list's energies can be several meV off.", "The polarisation is averaged over about 0.1 eV, and is negative since it favours the minority spin.", "The magnetic order is undecided, since the lowest states are too close to rank with confidence. One of them has opposed spins and no net moment, and the values are for another. DFT often gives a metal weak moments that the real one lacks, so this one's may not be real.", "No state is clearly lower than this one, of those found from nine collinear starts. The list's distances and energies, per Ni, are from rougher runs with fewer k-points, on the structure relaxed from parallel spins. With the two compared states relaxed and with the full k-points, the best other state lies 0.3 meV per Ni lower. That is so slight that parallel spins are shown by convention."]}}